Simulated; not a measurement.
{"formula": "CsNO3", "space_group": "P3_1", "property": "relaxed structure and ground state", "method": {"name": "vdW-DF-cx", "program": "VASP 6.6.1", "in_general": "The crystal is relaxed with density functional theory in VASP, a plane-wave PAW code, using vdW-DF-cx, a nonlocal van der Waals functional, with spin. DFT starts from a learned potential's guess (PET-MAD or PET-OMat) where that lies near the starting structure, and from the starting structure too where the guess goes far. A few collinear magnetic orders are tried wherever a moment survives, and the relaxation keeps the starting symmetry unless such an order lowers it. All this is at 0 K, for perfectly ordered crystals, without zero-point energy, spin–orbit coupling or a Hubbard U. VASP gives the energies, forces and stresses, and our own optimiser moves the atoms and the cell, with the stress corrected for the finite cutoff."}, "structure": {"cell": {"a": 10.88, "c": 7.698}, "sites": [["Cs", "3a", 0.098, 0.2188, 0], ["Cs", "3a", 0.1114, 0.5541, 0.3461], ["Cs", "3a", 0.4472, 0.2316, 0.3677], ["N", "3a", 0.0947, 0.8951, 0.1344], ["N", "3a", 0.1344, 0.5968, 0.8195], ["N", "3a", 0.4661, 0.2243, 0.8993], ["O", "3a", 0.0159, 0.237, 0.428], ["O", "3a", 0.066, 0.8136, 0.2628], ["O", "3a", 0.0749, 0.4662, 0.7896], ["O", "3a", 0.0998, 0.6452, 0.9485], ["O", "3a", 0.1123, 0.1062, 0.3759], ["O", "3a", 0.2319, 0.6838, 0.7183], ["O", "3a", 0.4185, 0.3054, 0.9373], ["O", "3a", 0.4227, 0.1447, 0.7681], ["O", "3a", 0.5605, 0.2227, -0.0043]], "relaxed_in": "vdW-DF-cx", "starting_structure": "a calculated one from the Materials Project", "before_relaxation": {"space_group": "P3_1", "cell": {"a": 10.846, "c": 7.681}, "sites": [["Cs", "3a", 0.099, 0.2217, 0], ["Cs", "3a", 0.1089, 0.5537, 0.3512], ["Cs", "3a", 0.4451, 0.2305, 0.3765], ["N", "3a", 0.0977, 0.8997, 0.1348], ["N", "3a", 0.136, 0.5983, 0.8257], ["N", "3a", 0.4677, 0.2278, 0.9083], ["O", "3a", 0.0091, 0.2324, 0.4275], ["O", "3a", 0.0718, 0.8179, 0.2624], ["O", "3a", 0.0745, 0.4668, 0.8003], ["O", "3a", 0.103, 0.6503, 0.9523], ["O", "3a", 0.1097, 0.1049, 0.3781], ["O", "3a", 0.2337, 0.6821, 0.7225], ["O", "3a", 0.4222, 0.3107, 0.9466], ["O", "3a", 0.4229, 0.1486, 0.7768], ["O", "3a", 0.561, 0.224, 0.0044]]}}, "values": {"volume_Å3_per_atom": 17.54, "density_g_per_cm3": 3.69, "formation_energy_eV_per_atom": -1.128, "band_gap_eV": 3.4, "least_direct_gap_eV": 3.42, "magnetic_order": "none"}, "notes_on_the_results": {"notes": ["Relaxed CsNO₃: space group P3_1, 45 atoms in the primitive cell, 17.54 Å³ per atom, 3.69 g/cm³", "Neighbours: Cs1 and Cs3 have 12 O at 3.11 to 3.60 Å [more O from 4.17 Å]. Cs2 has 11 O at 3.13 to 3.51 Å [1 more O at 3.74 Å]. N1, N2 and N3 have 3 O at 1.25 to 1.27 Å. O1, O2, O4, O5, O6, O8 and O9 have 1 N at 1.26 to 1.27 Å and 4 Cs at 3.11 to 3.55 Å. O3 has 1 N at 1.25 Å and 3 Cs (1 at 3.15, 1 at 3.26 and 1 at 3.51 Å). O7 has 1 N at 1.26 Å and 4 Cs at 3.16 to 3.60 Å. The shortest Cs–N distance is 3.59 Å.", "Formation energy: −1.128 eV per atom, from bcc Cs (space group Im-3m), N₂ molecules and O₂ molecules.", "Magnetism: no moments survive from a start with parallel spins.", "Band gap (vdW-DF-cx): 3.40 eV, indirect, from Γ to L. The least direct gap is 3.42 eV, at L."]}, "run_times": {"this_calculation": ["The learned potential PET-MAD, first guess at the structure, which DFT may not use (45 atoms): 22 s on 4 vCPUs (Intel Xeon).", "VASP, vdW-DF-cx single point, 2 runs (45 atoms): 3.4 min (9 k-points, spin-polarised, light settings) and 8.0 min (36 k-points) on 32 vCPUs (AMD EPYC).", "The learned potential PET-OMat, finite-difference Hessian to precondition DFT's relaxation (45 atoms): 21 s on 4 vCPUs (AMD EPYC).", "VASP, vdW-DF-cx relaxation (45 atoms, 9 k-points, 5 steps): 12 min on 32 vCPUs (AMD EPYC).", "VASP, vdW-DF-cx single point with band energies (45 atoms, 12 k-points, bands at 29 k-points): 8.0 min on 32 vCPUs (AMD EPYC).", "Together these used 17 vCPU-hours."]}}